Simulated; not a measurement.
{"formula": "Sc7Sb", "space_group": "Fm-3m", "property": "relaxed structure and formation energy", "method": {"name": "r²SCAN", "program": "dft", "known_error": "On alloys and other crystals with few anions or none in our tests, it missed measured formation enthalpies by 0.05 eV per atom and volumes by 1.5% on average. Its competing phases and elements may have used any of our builds. Put on one zero, their energies agreed within 0.13 meV per atom in nine of ten, but about one magnetic run in fifty ended in another state."}, "notes": ["A learned potential took the relaxation's first steps, and DFT finished it. No distortion of lower symmetry was looked for, except any that an order of spins or orbitals brings, so the crystal may be unstable against one.", "The values with spin–orbit coupling rest on a further run, with no atom moved and the spins started along c. All the others leave it out.", "The hull is built from a list of measured and predicted phases of these elements, in the same method. Most of those were relaxed by a learned potential and then loosely by DFT, which in a few left the potential's cell as it was.", "In our tests the cohesive energies of 22 transition metals missed by 0.4 eV per atom on average, and a compound carries its elements' errors in proportion.", "The states at the Fermi level are averaged over about 0.1 eV.", "A label such as Sc1 counts that element's sites, in the structure's order.", "The formation energy is relative to hcp Sc (ferromagnetic in r²SCAN, unlike the real metal; the moments lower that metal by about 40 meV per Sc atom) and rhombohedral Sb.", "Our list of phases has no other structure of this formula, so none was compared.", "r²SCAN can give a metal moments that are too large, or that the real one lacks, and can choose the wrong order."], "caution": "Some of these results are doubtful; see the notes after them.", "values": {"formation_energy_eV_per_atom": -0.211, "energy_above_hull_meV_per_atom": 126, "cohesive_energy_eV_per_atom": 4.05, "band_gap_eV": 0.0, "states_at_fermi_level_per_eV_per_atom": 0.97, "unenhanced_sommerfeld_coefficient_mJ_per_K2_per_mol_of_atoms": 2.29, "density_g_per_cm3": 3.78, "volume_Å3_per_atom": 23.94, "magnetic_order": "ferromagnetic", "kind_of_order_is_decided_in_this_method": false, "net_moment_μB_per_formula_unit": 3.1, "formation_energy_with_spin_orbit_eV_per_atom": -0.21, "band_gap_with_spin_orbit_eV": 0.0, "states_at_fermi_level_with_spin_orbit_per_eV_per_atom": 0.98, "dimensions_of_bonding": 3, "is_polar": false, "nearest_neighbours_Å": {"Sc–Sb": 3.24, "Sc–Sc": 3.24}, "neighbours": {"Sc1": "12 Sc at 3.24 Å [cuboctahedron]", "Sc2": "10 Sc at 3.24 Å and 2 Sb at 3.24 Å [cuboctahedron]", "Sb": "12 Sc at 3.24 Å [cuboctahedron]"}, "lowest_mixture_of_other_formulas": [{"formula": "Sc", "share_of_atoms": 0.625}, {"formula": "Sc2Sb", "space_group": "P4/nmm", "share_of_atoms": 0.375, "formation_energy_eV_per_atom": -0.899, "structure_is_from": "the Materials Project"}], "energy_above_that_mixture_meV_per_atom": 126}, "structure": {"cell": {"a": 9.15}, "sites": [["Sc", "4a", 0, 0, 0], ["Sc", "24d", 0, 0.25, 0.25], ["Sb", "4b", 0.5, 0.5, 0.5]], "relaxed_in": "r²SCAN", "before_relaxation": {"source": "a calculated one from the Alexandria database", "space_group": "Fm-3m", "cell": {"a": 9.115}, "sites": [["Sc", "4a", 0, 0, 0], ["Sc", "24d", 0, 0.25, 0.25], ["Sb", "4b", 0.5, 0.5, 0.5]]}}, "notes_on_the_results": {"notes": ["The magnetic order is undecided, since the lowest states are too close to rank with confidence."]}, "run_times": {"relaxation_and_ground_state": ["The learned potential PET-MAD, first guess at the structure, which DFT may not use (8 atoms): 16 s on 4 vCPUs (AMD EPYC).", "r²SCAN single point, 8 runs: from 6 s (8 atoms, 6×6×6 k-mesh, light settings) to 95 s (16 atoms, 108 k-points, spin-polarised, light settings) on 4 vCPUs, summing to 3.6 min.", "r²SCAN single point, 4 runs (spin-polarised): from 11 s (8 atoms, 6×6×6 k-mesh, light settings) to 32 s (16 atoms, 256 k-points) on 16 vCPUs (AMD EPYC), summing to 89 s.", "r²SCAN relaxation, 2 runs (spin-polarised, 4 steps): 5 s (8 atoms, 6×6×6 k-mesh) and 24 s (16 atoms, 108 k-points) on 16 vCPUs (AMD EPYC).", "r²SCAN single point, 2 runs (spin-polarised, light settings): 32 s (8 atoms, 6×6×6 k-mesh) and 2.1 min (16 atoms, 108 k-points) on 4 vCPUs.", "r²SCAN single point (8 atoms, 6×6×6 k-mesh, spin-polarised, light settings): 26 s on 16 vCPUs (AMD EPYC).", "r²SCAN single point with band energies (8 atoms, 8×8×8 k-mesh, bands at 51 k-points, spin-polarised): 9 s on 16 vCPUs (AMD EPYC).", "r²SCAN single point with density of states (8 atoms, 5×5×5 k-mesh, 10×10×10 k-mesh for the density of states, spin-polarised): 16 s on 4 vCPUs (AMD EPYC).", "r²SCAN+SOC single point with density of states (8 atoms, 5×5×5 k-mesh, 10×10×10 k-mesh for the density of states): 28 s on 16 vCPUs (AMD EPYC).", "Together these used 75 vCPU-minutes."]}}